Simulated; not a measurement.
{"formula": "SnSeS", "space_group": "Pmn2_1", "property": "band gap", "method": {"name": "HSE06, without phonons or spin–orbit coupling, but for the values that name the coupling", "program": "dft", "known_error": "In our tests on 150 semiconductors to which it gave 1 to 4 eV, HSE06 missed the measured gap by 0.3 eV on average, and was up to about 1 eV too narrow in ionic ones."}, "notes": ["The change that spin–orbit coupling makes to the gap is from HSE06 made self-consistent with it.", "Coordinates of k are in the reciprocal axes of the conventional cell."], "values": {"band_gap_eV": 1.37, "gap_type": "indirect", "valence_top_at": "zone-boundary point k = (0, 0.5, 0)", "conduction_bottom_at": "Γ", "least_direct_gap_eV": 1.57, "least_direct_gap_at": "Γ", "band_gap_with_spin_orbit_eV": 1.35, "least_direct_gap_with_spin_orbit_eV": 1.54}, "measured": ["Measured on SnSSe (alloy, P-3m1): band gap 1.59 eV (nanostructure, diffuse reflectance)."], "structure": {"cell": {"a": 3.747, "b": 6.474, "c": 12.253}, "sites": [["Sn", "2a", 0, 0.0751, 0.0003], ["Sn", "2a", 0, 0.4183, 0.5], ["Se", "2a", 0, 0.4114, 0.1304], ["Se", "2a", 0, 0.7552, 0.3696], ["S", "2a", 0, 0.0884, 0.6178], ["S", "2a", 0, 0.7459, 0.8824]], "relaxed_in": "r²SCAN+rVV10", "starting_structure": "a calculated one from the Open Quantum Materials Database"}, "ground_state": {"method": "r²SCAN+rVV10", "program": "dft", "energy_above_hull_meV_per_atom": 5, "band_gap_eV": 0.95, "band_gap_with_spin_orbit_eV": 0.94, "magnetic_order": "none"}, "run_times": {"this_property": ["HSE06 single point with band energies, 2 runs (12 atoms, bands at 1 k-point): 16 s (18 k-points) and 30 s (64 k-points) on 16 vCPUs.", "HSE06+SOC single point with band energies (12 atoms, 18 k-points, bands at 1 k-point): 41 s on 32 vCPUs (AMD EPYC).", "Together these used 34 vCPU-minutes."]}}